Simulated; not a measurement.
{"formula": "Pd3S8", "space_group": "R-3", "property": "optical response and colour of a metal", "method": {"name": "r²SCAN", "program": "dft", "known_error": "In our tests on 21 metals, its reflectance near 633 nm missed the measured one by 4 percentage points in the median, but by 19 to 28 in copper, TiN and AuAl₂, and in an earlier test by 38 in VN."}, "notes": ["The spectrum is that of independent particles, without local fields or spin–orbit coupling. The free electrons' damping isn't calculated, but taken as 0.1 eV. The transitions between bands are smeared by 0.1 eV, and their lifetimes, which would smooth peaks and dips, are left out.", "A reflectance is a flat surface's at normal incidence, and the colour is that of its mirror reflection in daylight. They and ε are means over polarisations. The film is free-standing and has that mean ε, and the sunlight is AM1.5G. The sphere is far smaller than the wavelength, and a value for a range is a mean over photon energy. The dip is the lowest clear local minimum from 390 to 750 nm, and its place is only rough.", "The lowest plasmon is taken as the first energy at which ε₁ rises through zero with an ε₂ under 2, or under 5 if that zero is sharp. The strongest peak of energy loss can lie far higher. Over 8 eV ε₁ often grazes zero, so the plasmon can be many eV wide, and another zero could have counted. Its energy hasn't been tested against measurement."], "values": {"unscreened_plasma_energy_of_free_electrons_eV": 3.64, "least_unscreened_plasma_energy_over_polarisations_eV": 3.58, "polarisation_of_plasmon_and_onset": "none, as they are those of the mean ε", "lowest_plasmon_eV": 21.16, "interband_onset_eV": null, "reflectance_percent": {"450 nm": 22, "550 nm": 28, "633 nm": 51, "650 nm": 54}, "permittivity_at_633_nm": {"ε1": -3.5, "ε2": 5.4}, "dip_in_reflectance": {"wavelength_nm": 460, "reflectance_percent": 22}, "interband_ε2": {"0.5 eV": 57, "0.75 eV": 31, "1 eV": 22, "1.25 eV": 22, "1.5 eV": 12, "2 eV": 4.9, "3 eV": 5.3, "5 eV": 2.7}, "plasmonic_quality_−ε1/ε2_at_633_nm": 0.66, "colour_CIELAB": {"L*": 63, "a*": 16, "b*": 15, "C*": 22}, "sunlight_absorbed_by_an_opaque_piece_percent": 48, "daylight_through_a_10_nm_film_percent": 63, "width_of_hyperbolic_range_eV": 0.0, "absorption_of_a_small_sphere_in_water_um2_per_um3": {"400 to 700 nm": 28, "700 to 1350 nm": 8.9}, "mean_interband_ε2_from_800_to_2500_nm": 27}, "structure": {"cell": {"a": 8.406, "c": 9.888}, "sites": [["Pd", "9d", 0.5, 0, 0.5], ["S", "6c", 0, 0, 0.101], ["S", "18f", 0.0361, 0.2705, 0.3681]], "relaxed_in": "r²SCAN", "starting_structure": "a calculated one from the Alexandria database"}, "ground_state": {"method": "r²SCAN", "program": "dft", "energy_above_hull_meV_per_atom": 57, "magnetic_order": "none"}, "notes_on_the_results": {"notes": ["The free electrons' plasma energy is 3.64 eV (3.7 across c and 3.6 along c). The mean ε₁ first rises through zero at 2.25 eV, but with an ε₂ of 4.3 that is too damped to count as a plasmon. With such a loss a zero counts only if its width is under a fifth of its energy, and this one's width is 0.87 eV. The lowest zero that is sharp, or has little loss, is the plasmon at 21.16 eV.", "Up to 8 eV, the mean ε₂ of the transitions between bands has local peaks of 7.9 at 3.4 eV and 6.2 at 6.6 eV. It is already over 1 at 0.3 eV, the lowest energy that is looked at, so no onset is given. A clear window, in which it stays under 1 just above the plasmon, is looked for only where the plasmon lies under 5 eV.", "At 633 nm, depending on the polarisation, it reflects 48% across c and 55% along c, a contrast of 7 points.", "Between 0.5 and 5 eV, a small sphere of it in water absorbs with its most prominent peak at 4.56 eV, where its cross-section for each volume is 56 μm² per μm³ and ε is 0.43 + 3.2i for the polarisation that absorbs most. The sphere's plasmon needs ε₁ near −3.5 and a small ε₂.", "From 3.70 eV to 4.34 eV, ε₁ is negative for one polarisation and positive for another, and that is the widest of several such stretches. But to count as hyperbolic it has to be larger in size than ε₂ in both, and no such range is 0.05 eV wide. Within that stretch it comes nearest at 4.08 eV, where ε is 1.3 + 5.8i across c and −0.78 + 5.4i along c."]}, "run_times": {"this_property": ["r²SCAN single point with independent-particle optics (11 atoms, 275 k-points, 75 empty bands): 52 min on 4 vCPUs (AMD EPYC)."]}}